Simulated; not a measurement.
{"formula": "Ta3AlC2", "space_group": "P6_3/mmc", "property": "Raman spectrum", "method": {"name": "harmonic modes at Γ, from force constants by perturbation theory in r²SCAN", "program": "The DFT code, with our own scripts for the modes and their symmetries", "known_error": "In our tests on 8 metals, half of 23 measured Raman lines were met within 2.1%, but three were 13 to 15% off."}, "notes": ["The lines' areas aren't calculated.", "The k-points can move a metal's low modes far: in our tests a denser mesh raised one by half in one metal, and made a large imaginary one real in another.", "The values leave out spin–orbit coupling."], "caution": "Some of these results are doubtful; see the notes after them.", "values": {"lines_allowed_by_symmetry": 7, "strongest_line_cm-1": null, "strongest_line_percent_of_area": null, "strongest_line_efficiency_1e-9_per_cm_per_sr": null, "total_efficiency_1e-9_per_cm_per_sr": null, "lines": [{"frequency_cm-1": 87, "symmetry": "E2g", "kinetic_energy_and_motion": "Ta 89%"}, {"frequency_cm-1": 110, "symmetry": "E1g", "kinetic_energy_and_motion": "Ta 99%"}, {"frequency_cm-1": 164, "symmetry": "A1g", "kinetic_energy_and_motion": "Ta 99%"}, {"frequency_cm-1": 190, "symmetry": "E2g", "kinetic_energy_and_motion": "Al 91%"}, {"frequency_cm-1": 649, "symmetry": "E1g", "kinetic_energy_and_motion": "C 99%; stretches Ta–C"}, {"frequency_cm-1": 649, "symmetry": "E2g", "kinetic_energy_and_motion": "C 99%; stretches Ta–C"}, {"frequency_cm-1": 697, "symmetry": "A1g", "kinetic_energy_and_motion": "C 99%; stretches Ta–C"}], "optical_modes_by_where_symmetry_allows_them": {"Raman": "2A1g + 2E1g + 3E2g", "infrared": "3A2u + 3E1u", "neither Raman nor infrared": "3B1g + 3B2u + 3E2u"}}, "structure": {"cell": {"a": 3.088, "c": 19.188}, "sites": [["Ta", "2a", 0, 0, 0], ["Ta", "4f", "1/3", "2/3", 0.1342], ["Al", "2b", 0, 0, 0.25], ["C", "4f", "1/3", "2/3", 0.5682]], "relaxed_in": "r²SCAN", "starting_structure": "a measured one from the Crystallography Open Database"}, "ground_state": {"method": "r²SCAN", "program": "dft", "energy_above_hull_meV_per_atom": 0, "magnetic_order": "none"}, "notes_on_the_results": {"notes": ["In r²SCAN the crystal has no gap, so any laser would be in resonance.", "A separate calculation of its harmonic spectrum, by frozen waves, found no imaginary mode at its own wavevectors."]}, "run_times": {"this_property": ["r²SCAN DFPT Γ-point phonons with their ground state (12 atoms, 768 k-points): 6.4 min on 16 vCPUs (Intel Xeon)."]}}